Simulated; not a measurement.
{"formula": "NiRuZnGa", "space_group": "F-43m", "property": "relaxed structure and formation energy", "method": {"name": "r²SCAN", "program": "dft", "known_error": "On alloys and other crystals with few anions or none in our tests, it missed measured formation enthalpies by 0.05 eV per atom and volumes by 1.5% on average. Its competing phases and elements may have used any of our builds. Put on one zero, their energies agreed within 0.13 meV per atom in nine of ten, but about one magnetic run in fifty ended in another state."}, "notes": ["A learned potential took the relaxation's first steps, and DFT finished it. No distortion of lower symmetry was looked for, except any that an order of spins or orbitals brings, so the crystal may be unstable against one.", "The hull is built from a list of measured and predicted phases of these elements, in the same method. Most of those were relaxed by a learned potential and then loosely by DFT, which in a few left the potential's cell as it was.", "In our tests the cohesive energies of 22 transition metals missed by 0.4 eV per atom on average, and a compound carries its elements' errors in proportion.", "The states at the Fermi level are averaged over about 0.1 eV.", "Our list of phases has no other structure of this formula, so none was compared."], "values": {"formation_energy_eV_per_atom": -0.281, "energy_above_hull_meV_per_atom": 27, "cohesive_energy_eV_per_atom": 4.1, "band_gap_eV": 0.0, "states_at_fermi_level_per_eV_per_atom": 0.37, "unenhanced_sommerfeld_coefficient_mJ_per_K2_per_mol_of_atoms": 0.86, "density_g_per_cm3": 9.71, "volume_Å3_per_atom": 12.6, "magnetic_order": "none", "dimensions_of_bonding": 3, "is_polar": false, "nearest_neighbours_Å": {"Ni–Ga": 2.54, "Ni–Zn": 2.54, "Ru–Zn": 2.54}, "neighbours": {"Ni": "4 Zn at 2.54 Å, 4 Ga at 2.54 Å and 6 Ru at 2.93 Å", "Ru": "4 Zn at 2.54 Å, 4 Ga at 2.54 Å and 6 Ni at 2.93 Å", "Zn": "4 Ni at 2.54 Å, 4 Ru at 2.54 Å and 6 Ga at 2.93 Å", "Ga": "4 Ni at 2.54 Å, 4 Ru at 2.54 Å and 6 Zn at 2.93 Å"}, "lowest_mixture_of_other_formulas": [{"formula": "NiRu2Ga3", "space_group": "Cmmm", "share_of_atoms": 0.5, "formation_energy_eV_per_atom": -0.408, "structure_is_by_analogy": true}, {"formula": "NiZn", "space_group": "P4/mmm", "share_of_atoms": 0.333, "formation_energy_eV_per_atom": -0.254, "structure_is_from": "the Materials Project"}, {"formula": "RuZn3", "space_group": "I4/mmm", "share_of_atoms": 0.111, "formation_energy_eV_per_atom": -0.175, "structure_is_from": "the Materials Project"}, {"formula": "Ru", "share_of_atoms": 0.056}], "energy_above_that_mixture_meV_per_atom": 27}, "structure": {"cell": {"a": 5.864}, "sites": [["Ni", "4a", 0, 0, 0], ["Ru", "4b", 0.5, 0.5, 0.5], ["Zn", "4c", 0.25, 0.25, 0.25], ["Ga", "4d", 0.75, 0.75, 0.75]], "relaxed_in": "r²SCAN", "before_relaxation": {"source": "a calculated one from the Open Quantum Materials Database", "space_group": "F-43m", "cell": {"a": 5.93}, "sites": [["Ni", "4a", 0, 0, 0], ["Ru", "4b", 0.5, 0.5, 0.5], ["Zn", "4c", 0.25, 0.25, 0.25], ["Ga", "4d", 0.75, 0.75, 0.75]]}}, "notes_on_the_results": {"notes": ["The formation energy is relative to ferromagnetic fcc Ni, hcp Ru, hcp Zn and α-Ga.", "No lower state came from starting with parallel or opposed spins."]}, "run_times": {"relaxation_and_ground_state": ["The learned potential PET-OMat, first guess at the structure, which DFT may not use (4 atoms): 11 s on 4 vCPUs (AMD EPYC).", "r²SCAN single point, 8 runs: from 6 s (4 atoms, 9×9×9 k-mesh, light settings) to 27 s (8 atoms, 432 k-points, spin-polarised, light settings) on 4 vCPUs (Intel Xeon), summing to 99 s.", "r²SCAN relaxation, 2 runs (4 atoms): 11 s (9×9×9 k-mesh, 5 steps) and 23 s (16×16×16 k-mesh, 2 steps) on 4 vCPUs (Intel Xeon).", "r²SCAN single point with band energies (4 atoms, 1,024 k-points, bands at 145 k-points): 11 s on 4 vCPUs (Intel Xeon).", "Together these used 10 vCPU-minutes."]}}